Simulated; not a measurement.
{"formula": "Ca2SiO4", "space_group": "I4/mmm", "property": "point defect", "of": {"defect": "interstitial O"}, "method": {"name": "DD-RSH-CAM supercell at one k-point, with the atoms held where r²SCAN left them after a search in PBEsol, and corrected for its size", "program": "VASP 6.6.1, with our DFT code for the band gap and the permittivities, and pydefect 0.10.1 for the correction"}, "notes": ["Charges from +2 to −2 were calculated, in a supercell of 63 atoms whose images lie 9.5 Å apart. There, at one mean-value k-point, away from Γ, VASP relaxed 15 defect structures with PBEsol, and then, with r²SCAN, the best at each charge that the defect held. A relaxation stops, often at its first step in the second functional, once it is predicted to gain under 4 meV more in the first or 8 meV in the second, and that gain is counted. One that runs out of steps may have up to 50 meV left. The size correction (after Kumagai and Oba) uses a static permittivity of 11.7 to 16.3 by axis.", "VASP then ran DD-RSH-CAM on four of the defect's structures and on the perfect cell, with the atoms held. Those are the states that were stable in r²SCAN or might become so, and the hybrid hasn't tested any other charge. The valence-band top is the perfect cell's highest level, moved by r²SCAN's step from its k-point to the true top, and the gap of 7.9 eV is DD-RSH-CAM's by our DFT code. DD-RSH-CAM's share of exact exchange falls from 100% at short range to 29% at long range, which is the inverse of the crystal's electronic permittivity, and is half way between at 0.3 Å.", "Each charge's spin was chosen at a k-point that splits degenerate levels, and in PBEsol unless another came close there, so a higher one may be the true one. Only its likeliest places were calculated, so a lower one may have been missed. Only the nearest neighbours are listed, so longer bonds may be left out.", "The remaining notes are on the crystal's structure and ground state.", "The gap in r²SCAN is typically 20 to 30% too narrow, by our tests."], "caution": "Some of these results are doubtful; see the notes after them.", "structure": {"cell": {"a": 3.567, "c": 11.637}, "sites": [["Ca", "4e", 0, 0, 0.3538], ["Si", "2a", 0, 0, 0], ["O", "4c", 0, 0.5, 0], ["O", "4e", 0, 0, 0.1553]], "relaxed_in": "r²SCAN", "starting_structure": "a calculated one from the Materials Project"}, "values": {"host_band_gap_eV": 7.92, "stable_charges": [1, 0, -1, -2], "transition_levels": [{"charges": "+1/0", "above_valence_band_eV": 1.1, "below_conduction_band_eV": 6.82}, {"charges": "0/-1", "above_valence_band_eV": 4.4, "below_conduction_band_eV": 3.52}, {"charges": "-1/-2", "above_valence_band_eV": 4.42, "below_conduction_band_eV": 3.5}]}, "ground_state": {"method": "r²SCAN", "program": "our DFT code", "energy_above_hull_meV_per_atom": 153, "magnetic_order": "none"}, "notes_on_the_results": {"notes": ["As the Fermi level rises through the gap, the defect's charge goes from +1 to 0, then −1, then −2. (+1/0) lies 1.10 eV above the valence-band top and 6.82 eV below the conduction-band bottom. (0/−1) lies 4.40 eV above the valence-band top and 3.52 eV below the conduction-band bottom. (−1/−2) lies 4.42 eV above the valence-band top and 3.50 eV below the conduction-band bottom.", "Counting from the valence-band top, the study from r²SCAN's energies, in HSE06's gap of 6.1 eV, has (+1/0) at 0.71 eV; (0/−1) at 3.13 eV; (−1/−2) at 3.16 eV. That puts (+1/0) 5.42 eV, (0/−1) 2.99 eV and (−1/−2) 2.97 eV below HSE06's conduction-band bottom.", "At a charge of −2, it has 4 Ca at 2.09 Å and 4 O at 2.44 Å. At a charge of −1, with one unpaired electron and 65% of the atoms' spin on one O, it has 4 O at 2.07 to 2.48 Å and 4 Ca at 2.12 to 2.35 Å. At a charge of 0, it has 1 O at 1.47 Å. At a charge of +1, with one unpaired electron and 74% of the atoms' spin on two O, it has 1 O at 1.40 Å.", "At a charge of +1, DD-RSH-CAM leaves a force of 3.9 eV/Å, net of any in the perfect cell, on an atom, so that state might gain up to some tenths of an eV by relaxing.", "The charge −1 is stable by only 0.01 eV, which is within this method's error, so it may not be stable at all. In our tests on nine oxides of Zn, Cd or main-group metals, DD-RSH-CAM's gap was always wider than the measured one, by 0.7 eV on average. So this gap may be too wide, and levels may lie nearer one edge or both than is given.", "The remaining notes are on the crystal's structure and ground state.", "The crystal lies 153 meV per atom above another structure of this formula, a measured one (COD 9014595) in space group Pnma."], "on_the_method": {"known_error": "This sort of defect wasn't checked systematically, but donors' levels deeper than 0.1 eV were 0.4 eV from measured ones on average, and anion vacancies' 0.2 eV."}}, "run_times": {"this_property": ["Our DFT code, r²SCAN DFPT permittivity and Born charges with their ground state (7 atoms, 147 k-points, further k-points of its own for the field's response): 8 s on 4 vCPUs (AMD EPYC).", "Our DFT code, RPA@r²SCAN dielectric matrix at one q-point with its ground state (7 atoms, 9 k-points, 664 empty bands, 150 eV screening cutoff): 6 s on 4 vCPUs (AMD EPYC).", "Our DFT code, DD-RSH-CAM single point (7 atoms, 64 k-points): 82 s on 16 vCPUs (AMD EPYC).", "Our DFT code, DD-RSH-CAM's screened stand-in single point with band energies (7 atoms, 64 k-points, bands at 2 k-points): 1.8 min on 16 vCPUs (AMD EPYC).", "Our DFT code, r²SCAN single point (7 atoms, 147 k-points): 5 s on 4 vCPUs (AMD EPYC).", "Our DFT code, HSE06 single point with band energies (7 atoms, 64 k-points, bands at 2 k-points): 86 s on 16 vCPUs (AMD EPYC).", "Our DFT code, r²SCAN single point with band energies (7 atoms, 243 k-points, bands at 4 k-points): 5 s on 4 vCPUs (AMD EPYC).", "Our DFT code, r²SCAN DFPT Γ-point phonons, permittivity and Born charges with their ground state (7 atoms, 147 k-points, further k-points of its own for the field's response): 17 s on 4 vCPUs (AMD EPYC).", "pydefect, finite-size charge corrections, 16 runs: 2 to 3 s each on 4 vCPUs, summing to 37 s.", "Its runs, timed or not, include those on the perfect crystal, and the semilocal search for the defect's structures."]}}